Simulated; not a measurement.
{"formula": "RaPb3Cl8", "space_group": "Pm-3m", "property": "relaxed structure and formation energy", "method": {"name": "r²SCAN+rVV10", "program": "dft", "known_error": "On compounds with a large volume per atom in our tests, it missed measured formation enthalpies by 0.06 eV per atom and volumes by 1.7% on average."}, "notes": ["A learned potential took the relaxation's first steps, and DFT finished it. No distortion of lower symmetry was looked for, except any that an order of spins or orbitals brings, so the crystal may be unstable against one.", "The values with spin–orbit coupling rest on a further run, with no atom moved. All the others leave it out. In our tests on four compounds of Pb, formation energies lay 0.12 eV per atom below measured enthalpies on average without the coupling, and 0.03 below with it.", "The hull is built from a list of measured and predicted phases of these elements, in the same method. Most of those were relaxed by a learned potential and then loosely by DFT, which in a few left the potential's cell as it was.", "Without spin–orbit coupling, which lowers free atoms of Tl, Pb, Bi and Po, the cohesive energy is too high.", "The formation energy is relative to bcc Ra, fcc Pb and Cl₂ molecules.", "Our list of phases has no other structure of this formula, so none was compared.", "Nearly all the compounds of Ra from which the hull is built are copies of like elements' compounds, so a missing competing phase is likelier than usual.", "Radium has no stable isotope, so this crystal is radioactive.", "Without spin–orbit coupling, the gap in r²SCAN+rVV10 of a halide of Tl or Pb is typically about 10% too narrow.", "With spin–orbit coupling a gap in r²SCAN+rVV10 is usually too narrow, so it needn't be nearer the real one than the gap without."], "values": {"formation_energy_eV_per_atom": -1.797, "energy_above_hull_meV_per_atom": 44, "cohesive_energy_eV_per_atom": 3.59, "band_gap_eV": 3.66, "gap_is_direct": false, "least_direct_gap_eV": 4.05, "density_g_per_cm3": 5.27, "volume_Å3_per_atom": 29.69, "magnetic_order": "none", "formation_energy_with_spin_orbit_eV_per_atom": -1.712, "band_gap_with_spin_orbit_eV": 3.13, "least_direct_gap_with_spin_orbit_eV": 3.48, "dimensions_of_bonding": 3, "is_polar": false, "nearest_neighbours_Å": {"Pb–Cl": 3.04, "Ra–Cl": 3.17}, "neighbours": {"Ra": "8 Cl at 3.17 Å [RaCl₈ cube]", "Pb": "8 Cl at 3.04 Å [PbCl₈ cube]", "Cl": "3 Pb at 3.04 Å and 1 Ra at 3.17 Å"}, "lowest_mixture_of_other_formulas": [{"formula": "PbCl2", "space_group": "Pnma", "share_of_atoms": 0.75, "formation_energy_eV_per_atom": -1.464, "structure_is_from": "the Materials Project"}, {"formula": "RaCl2", "space_group": "Pnma", "share_of_atoms": 0.25, "formation_energy_eV_per_atom": -2.971, "structure_is_by_analogy": true}], "energy_above_that_mixture_meV_per_atom": 44}, "structure": {"cell": {"a": 7.089}, "sites": [["Ra", "1a", 0, 0, 0], ["Pb", "3c", 0, 0.5, 0.5], ["Cl", "8g", 0.2582, 0.2582, 0.2582]], "relaxed_in": "r²SCAN+rVV10", "before_relaxation": {"source": "a guess, made by putting other elements into another crystal's structure, with its cell estimated from like compounds, by learned potentials and a fit to DFT's volumes", "space_group": "Pm-3m", "cell": {"a": 7.118}, "sites": [["Ra", "1a", 0, 0, 0], ["Pb", "3c", 0, 0.5, 0.5], ["Cl", "8g", 0.26, 0.26, 0.26]]}}, "notes_on_the_results": {"notes": ["Through its 8 Cl, Ra shares edges with 12 Pb. Through its 8 Cl, Pb shares edges with 4 Ra and 8 Pb.", "The relaxed crystal is itself among the listed phases, one built by analogy with a form of BaPb₃Cl₈.", "No moments survive from a start with parallel spins.", "The band gap is indirect, from R to X. The least direct gap lies at X."]}, "run_times": {"relaxation_and_ground_state": ["The learned potential PET-MAD, first guess at the structure, which DFT may not use (12 atoms): 10 s on 4 vCPUs (Intel Xeon).", "r²SCAN+rVV10 single point, 2 runs (12 atoms): 11 s (3×3×3 k-mesh) and 35 s (32 k-points, spin-polarised) on 4 vCPUs (Intel Xeon).", "r²SCAN+rVV10 relaxation (12 atoms, 32 k-points, 5 steps): 66 s on 4 vCPUs (Intel Xeon).", "r²SCAN+rVV10 relaxation (12 atoms, 108 k-points, 2 steps): 27 s on 16 vCPUs (Intel Xeon).", "r²SCAN+rVV10 single point with band energies, 2 runs (12 atoms, 32 k-points): 13 s (bands at 5 k-points) and 19 s (bands at 16 k-points) on 4 vCPUs (Intel Xeon).", "r²SCAN+rVV10+SOC single point with band energies, 2 runs (12 atoms, 3×3×3 k-mesh): 32 s (bands at 8 k-points) and 89 s (with a search for the band edges over many further k-points) on 16 vCPUs.", "Together these used 50 vCPU-minutes."]}}